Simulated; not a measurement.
{"formula": "Bi2OSe2", "space_group": "Ibam", "property": "effective masses", "method": {"name": "r²SCAN without spin–orbit coupling or phonons, as the bare bands' conductivity masses, averaged over each edge's carriers at 300 K", "program": "The DFT code and BoltzTraP2 26.3.1", "known_error": "Without spin–orbit coupling, masses in compounds of Tl, Pb, Bi, Po or At can be far off, and in our tests on two lead chalcogenides were about four times the measured ones or more."}, "notes": ["The layers lie in the ac plane.", "A carrier's mass is the harmonic mean over directions.", "The distance to the next band is the least at one k-point, among the states within 0.1 eV of the edge.", "Spin–orbit coupling on its heavy atoms can change the masses markedly.", "Coordinates of k are in the reciprocal axes of the conventional cell.", "The remaining notes are on the crystal's structure and ground state.", "Without spin–orbit coupling, the gap in r²SCAN of a compound of Pb, Bi or Po can be far wider than the real one, as it is in PbTe and Bi₂Te₃.", "With spin–orbit coupling a gap in r²SCAN is usually too narrow, so it needn't be nearer the real one than the gap without."], "caution": "The crystal's structure or ground state is in some doubt; see the notes after the results.", "values": {"electron_mass_mₑ": 0.33, "electron_masses_by_direction_mₑ": {"along a": 0.19, "along b": 0.53, "along c": 0.53}, "electron_mass_within_layers_mₑ": 0.28, "electron_density_of_states_mass_mₑ": 0.85, "effective_density_of_conduction_states_at_300_K_per_cm3": 2e+19, "conduction_bottom_at": "near k = (0.46, 0, 0)", "distance_to_the_next_conduction_band_eV": 0.0, "hole_mass_mₑ": 0.6, "hole_masses_by_direction_mₑ": {"along c": 0.24, "along a": 1.6, "along b": 4.8}, "hole_mass_within_layers_mₑ": 0.42, "hole_density_of_states_mass_mₑ": 4.4, "effective_density_of_valence_states_at_300_K_per_cm3": 2.3e+20, "valence_top_at": "near k = (0, 0, 0.33)", "distance_to_the_next_valence_band_eV": 0.12}, "structure": {"cell": {"a": 7.041, "b": 11.72, "c": 5.87}, "sites": [["Bi", "8j", 0.2162, 0.0893, 0], ["O", "4a", 0, 0, 0.25], ["Se", "8j", 0.1518, 0.3676, 0]], "relaxed_in": "r²SCAN", "starting_structure": "a calculated one from the Alexandria database"}, "ground_state": {"method": "r²SCAN", "program": "dft", "energy_above_hull_meV_per_atom": 102, "magnetic_order": "none"}, "notes_on_the_results": {"notes": ["The remaining notes are on the crystal's structure and ground state.", "Another structure of this formula, one from the Materials Project in space group P4/nmm, lies 72 meV per atom below the crystal."]}, "run_times": {"this_property": ["r²SCAN single point with band energies, 2 runs (10 atoms, 48 k-points): 7 s (bands at 1 k-point) and 12 s (bands at 48 k-points) on 4 vCPUs (AMD EPYC).", "r²SCAN single point with band energies, 5 runs (10 atoms, 48 k-points): from 13 s (bands at 250 k-points) to 26 s (bands at 320 k-points) on 16 vCPUs (AMD EPYC), summing to 92 s.", "BoltzTraP2, band interpolation and Boltzmann transport (10 atoms, 7 bands, 799 irreducible k-points): 20 s on 4 vCPUs (AMD EPYC).", "Together these used 27 vCPU-minutes."]}}